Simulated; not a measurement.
{"series": "Capture at the (0/-1) level of interstitials in monoclinic HfO₂", "what_changes": "the atom that is put in", "about": "These values are gathered from the members' own records, and the series may have further members that aren't given here. A pair of members is compared in the methods that have both. The methods disagree on it if two put it in opposite orders, each by more than any stated margin, and it's otherwise too close to tell if one is within that margin. Signs are counted likewise. A percentage is null where the mean size is within the margin. Agreement between methods doesn't show that they're right.", "quantities": [{"quantity": "the level above the valence band, in eV", "methods_and_checks": ["DFT, in supercells of 120 to 224 sites, with the screened hybrid HSE06, r²SCAN with 1/ε∞ of exact exchange (DD-r²SCAN), the middle-range hybrid HISS and plain r²SCAN. Each has its own band edges and its own curves, along the line between the two charges' minima. A small v is a vacancy. HSE06's levels passed their lab check, missing 55 measured ones, mostly in Si, Ge and GaN, by 0.13 eV on average (10% of the gap), while HISS's and r²SCAN's failed it. HSE06's differences within a host missed by 0.14 eV, nearly their own mean size, its only three in oxides were about 0.4 eV too shallow, and no gate oxide or silicon nitride was checked."], "members": [{"member": "H_i", "note": "0 is never the stable charge.", "HSE06": 2.68, "DD-r²SCAN": 3.2, "HISS": 3.3, "r²SCAN": 1.99}, {"member": "Li_i", "note": "0 is never the stable charge. It's outside the gap in r²SCAN.", "HSE06": 5.41, "DD-r²SCAN": 5.97, "HISS": 6.19, "r²SCAN": 4.59}, {"member": "B_i", "note": "0 is never the stable charge. Its own record has further notes.", "HSE06": 4.75, "DD-r²SCAN": 5.28, "HISS": 5.48, "r²SCAN": 3.93}, {"member": "N_i", "HSE06": 2.59, "DD-r²SCAN": 3.11, "HISS": 3.23, "r²SCAN": 1.85}, {"member": "O_i", "note": "-1 is never the stable charge. Its own record has further notes.", "HSE06": 2.89, "DD-r²SCAN": 3.2, "HISS": 3.5, "r²SCAN": 1.92}, {"member": "Ti_i", "note": "Its own record has further notes.", "HSE06": 5.14, "DD-r²SCAN": 5.62, "HISS": 5.9, "r²SCAN": 4.29}, {"member": "Fe_i", "note": "Its own record has further notes.", "HSE06": 5.12, "DD-r²SCAN": 5.78, "HISS": 6.0, "r²SCAN": 3.97}, {"member": "Co_i", "note": "Its own record has further notes.", "HSE06": 5.13, "DD-r²SCAN": 5.83, "HISS": 6.03, "r²SCAN": 3.94}, {"member": "Ni_i", "note": "-1 is never the stable charge. Its own record has further notes. It's outside the gap in r²SCAN.", "HSE06": 5.42, "DD-r²SCAN": 5.84, "HISS": 6.13, "r²SCAN": 4.62}, {"member": "Cu_i", "note": "0 is never the stable charge.", "HSE06": 4.72, "DD-r²SCAN": 5.26, "HISS": 5.47, "r²SCAN": 3.88}, {"member": "Rh_i", "note": "0 is never the stable charge. Its own record has further notes.", "HSE06": 4.03, "DD-r²SCAN": 4.66, "HISS": 4.96, "r²SCAN": 3.15}, {"member": "Ag_i", "note": "0 is never the stable charge. Its own record has further notes.", "HSE06": 4.61, "DD-r²SCAN": 5.14, "HISS": 5.38, "r²SCAN": 3.78}, {"member": "Hf_i", "note": "Its own record has further notes.", "HSE06": 5.2, "DD-r²SCAN": 5.69, "HISS": 5.92}, {"member": "Ta_i", "HSE06": 5.03, "DD-r²SCAN": 5.6, "HISS": 5.81, "r²SCAN": 4.22}, {"member": "W_i", "note": "Its own record has further notes.", "HSE06": 5.07, "DD-r²SCAN": 5.53, "HISS": 5.81, "r²SCAN": 4.19}, {"member": "Au_i", "note": "0 is never the stable charge. Its own record has further notes.", "HSE06": 3.58, "DD-r²SCAN": 4.02, "HISS": 4.24, "r²SCAN": 2.72}], "agreement": {"margin": 0.03, "all methods": {"on_each_member's_sign": {"agree": 16, "disagree": 0}, "on_each_pair's_order": {"agree": 103, "disagree": 10, "too_close_to_tell": 7}}, "DD-r²SCAN against HSE06": {"on_each_member's_sign": {"agree": 16, "disagree": 0}, "on_each_pair's_order": {"agree": 109, "disagree": 3, "too_close_to_tell": 8}, "mean_difference": 0.522, "mean_absolute_difference_as_percent_of_the_mean_size": 11.7, "mean_absolute_difference_in_changes_between_members_as_percent_of_their_mean_size": 10.0}, "HISS against HSE06": {"on_each_member's_sign": {"agree": 16, "disagree": 0}, "on_each_pair's_order": {"agree": 111, "disagree": 2, "too_close_to_tell": 7}, "mean_difference": 0.749, "mean_absolute_difference_as_percent_of_the_mean_size": 16.8, "mean_absolute_difference_in_changes_between_members_as_percent_of_their_mean_size": 10.1}, "r²SCAN against HSE06": {"on_each_member's_sign": {"agree": 15, "disagree": 0}, "on_each_pair's_order": {"agree": 93, "disagree": 5, "too_close_to_tell": 7}, "mean_difference": -0.875, "mean_absolute_difference_as_percent_of_the_mean_size": 19.8, "mean_absolute_difference_in_changes_between_members_as_percent_of_their_mean_size": 12.7}}}, {"quantity": "the mean of the two charges' relaxation energies, in eV", "methods_and_checks": ["DFT, in supercells of 120 to 224 sites, with the screened hybrid HSE06, r²SCAN with 1/ε∞ of exact exchange (DD-r²SCAN), the middle-range hybrid HISS and plain r²SCAN. Each has its own band edges and its own curves, along the line between the two charges' minima. A small v is a vacancy. These missed their lab check: 20 in HSE06, mostly in GaN, were too large by 0.17 eV on average (53% of their mean), as an offset and not a factor, though changes within a host were good to 28%."], "members": [{"member": "H_i", "note": "0 is never the stable charge.", "HSE06": 1.83, "DD-r²SCAN": 1.92, "HISS": 2.0, "r²SCAN": 1.7}, {"member": "Li_i", "note": "0 is never the stable charge. r²SCAN's rests on an extended curve.", "DD-r²SCAN": 0.84, "HISS": 0.89, "r²SCAN": 0.64}, {"member": "B_i", "note": "0 is never the stable charge. Its own record has further notes.", "HSE06": 1.37, "DD-r²SCAN": 1.41, "HISS": 1.48, "r²SCAN": 1.24}, {"member": "N_i", "HSE06": 1.66, "DD-r²SCAN": 1.74, "HISS": 1.82, "r²SCAN": 1.52}, {"member": "O_i", "note": "-1 is never the stable charge. Its own record has further notes. HSE06's, DD-r²SCAN's, HISS's and r²SCAN's rest on an extended curve.", "HSE06": 3.43, "DD-r²SCAN": 3.51, "HISS": 3.84, "r²SCAN": 2.77}, {"member": "Ti_i", "note": "Its own record has further notes. HSE06's, DD-r²SCAN's, HISS's and r²SCAN's rest on an extended curve.", "HSE06": 0.97, "DD-r²SCAN": 1.0}, {"member": "Fe_i", "note": "Its own record has further notes. r²SCAN's rests on an extended curve.", "HSE06": 0.92, "DD-r²SCAN": 0.97, "HISS": 0.87, "r²SCAN": 0.96}, {"member": "Co_i", "note": "Its own record has further notes.", "HSE06": 0.95, "DD-r²SCAN": 0.92, "HISS": 1.04, "r²SCAN": 0.87}, {"member": "Ni_i", "note": "-1 is never the stable charge. Its own record has further notes. HSE06's, DD-r²SCAN's, HISS's and r²SCAN's rest on an extended curve.", "HSE06": 1.0, "DD-r²SCAN": 1.11, "HISS": 1.15, "r²SCAN": 0.88}, {"member": "Cu_i", "note": "0 is never the stable charge.", "HSE06": 0.97, "DD-r²SCAN": 1.01, "HISS": 1.05}, {"member": "Rh_i", "note": "0 is never the stable charge. Its own record has further notes.", "HSE06": 1.55, "DD-r²SCAN": 1.64, "HISS": 1.7, "r²SCAN": 1.4}, {"member": "Ag_i", "note": "0 is never the stable charge. Its own record has further notes.", "HSE06": 1.24, "DD-r²SCAN": 1.3, "HISS": 1.35, "r²SCAN": 1.15}, {"member": "Hf_i", "note": "Its own record has further notes. HSE06's, DD-r²SCAN's and HISS's rest on an extended curve.", "HSE06": 0.77, "DD-r²SCAN": 0.86, "HISS": 0.88}, {"member": "Ta_i", "HSE06": 0.62, "HISS": 0.65}, {"member": "W_i", "note": "Its own record has further notes. HSE06's, DD-r²SCAN's, HISS's and r²SCAN's rest on an extended curve.", "DD-r²SCAN": 1.33, "HISS": 1.4}, {"member": "Au_i", "note": "0 is never the stable charge. Its own record has further notes.", "HSE06": 1.4, "DD-r²SCAN": 1.45, "HISS": 1.51}]}, {"quantity": "the classical barrier to capturing an electron, in eV, where the level is in the gap and the curves give one under 2.5", "methods_and_checks": ["DFT, in supercells of 120 to 224 sites, with the screened hybrid HSE06, r²SCAN with 1/ε∞ of exact exchange (DD-r²SCAN), the middle-range hybrid HISS and plain r²SCAN. Each has its own band edges and its own curves, along the line between the two charges' minima. A small v is a vacancy. These missed their lab check: half of 16 in HSE06 were 0.12 to 2.3 eV where the measured activation energy is under 0.09, so a high one doesn't show that the real capture is slow."], "members": [{"member": "H_i", "note": "0 is never the stable charge.", "r²SCAN": 0.09}, {"member": "Li_i", "note": "0 is never the stable charge.", "HSE06": 0.07, "DD-r²SCAN": 0.01, "HISS": 0.07}, {"member": "B_i", "note": "0 is never the stable charge. Its own record has further notes.", "HSE06": 0.03, "DD-r²SCAN": 0.0, "HISS": 0.03}, {"member": "N_i"}, {"member": "O_i", "note": "-1 is never the stable charge. Its own record has further notes. HSE06's and DD-r²SCAN's rest on an extended curve.", "DD-r²SCAN": 0.04, "r²SCAN": 0.07}, {"member": "Ti_i", "note": "Its own record has further notes. HSE06's, DD-r²SCAN's and HISS's rest on an extended curve.", "HSE06": 0.06, "DD-r²SCAN": 0.01, "HISS": 0.06}, {"member": "Fe_i", "note": "Its own record has further notes.", "HSE06": 0.04, "DD-r²SCAN": 0.02, "HISS": 0.03, "r²SCAN": 0.06}, {"member": "Co_i", "note": "Its own record has further notes.", "HSE06": 0.04, "DD-r²SCAN": 0.01, "HISS": 0.06, "r²SCAN": 0.01}, {"member": "Ni_i", "note": "-1 is never the stable charge. Its own record has further notes. DD-r²SCAN's rests on an extended curve.", "DD-r²SCAN": 0.02}, {"member": "Cu_i", "note": "0 is never the stable charge. HSE06's rests on an extended curve.", "HSE06": 0.0, "DD-r²SCAN": 0.04, "HISS": 0.0, "r²SCAN": 0.01}, {"member": "Rh_i", "note": "0 is never the stable charge. Its own record has further notes.", "HSE06": 0.01, "DD-r²SCAN": 0.0, "HISS": 0.05, "r²SCAN": 0.02}, {"member": "Ag_i", "note": "0 is never the stable charge. Its own record has further notes.", "HSE06": 0.0, "DD-r²SCAN": 0.08, "HISS": 0.0, "r²SCAN": 0.01}, {"member": "Hf_i", "note": "Its own record has further notes. DD-r²SCAN's and HISS's rest on an extended curve.", "HSE06": 0.04, "DD-r²SCAN": 0.0, "HISS": 0.03}, {"member": "Ta_i", "HSE06": 0.0, "DD-r²SCAN": 0.05, "HISS": 0.01, "r²SCAN": 0.02}, {"member": "W_i", "note": "Its own record has further notes. HSE06's, DD-r²SCAN's and r²SCAN's rest on an extended curve.", "DD-r²SCAN": 0.08}, {"member": "Au_i", "note": "0 is never the stable charge. Its own record has further notes."}]}, {"quantity": "the classical barrier to capturing a hole, in eV, where the level is in the gap and the curves give one under 2.5", "methods_and_checks": ["DFT, in supercells of 120 to 224 sites, with the screened hybrid HSE06, r²SCAN with 1/ε∞ of exact exchange (DD-r²SCAN), the middle-range hybrid HISS and plain r²SCAN. Each has its own band edges and its own curves, along the line between the two charges' minima. A small v is a vacancy. These missed their lab check: half of 16 in HSE06 were 0.12 to 2.3 eV where the measured activation energy is under 0.09, so a high one doesn't show that the real capture is slow."], "members": [{"member": "H_i", "note": "0 is never the stable charge. HSE06's and r²SCAN's rest on an extended curve.", "r²SCAN": 0.07}, {"member": "Li_i", "note": "0 is never the stable charge. HSE06's is over 2.5."}, {"member": "B_i", "note": "0 is never the stable charge. Its own record has further notes. HSE06's is over 2.5."}, {"member": "N_i", "note": "r²SCAN's rests on an extended curve.", "r²SCAN": 0.08}, {"member": "O_i", "note": "-1 is never the stable charge. Its own record has further notes.", "HSE06": 0.0, "DD-r²SCAN": 0.01, "HISS": 0.0, "r²SCAN": 0.03}, {"member": "Ti_i", "note": "Its own record has further notes. HSE06's is over 2.5."}, {"member": "Fe_i", "note": "Its own record has further notes. HSE06's is over 2.5."}, {"member": "Co_i", "note": "Its own record has further notes. HSE06's is over 2.5."}, {"member": "Ni_i", "note": "-1 is never the stable charge. Its own record has further notes. HSE06's is over 2.5."}, {"member": "Cu_i", "note": "0 is never the stable charge. HSE06's is over 2.5."}, {"member": "Rh_i", "note": "0 is never the stable charge. Its own record has further notes. HSE06's is not found, as too few points count."}, {"member": "Ag_i", "note": "0 is never the stable charge. Its own record has further notes. HSE06's is over 2.5.", "r²SCAN": 2.04}, {"member": "Hf_i", "note": "Its own record has further notes. HSE06's is over 2.5."}, {"member": "Ta_i", "note": "HSE06's is over 2.5."}, {"member": "W_i", "note": "Its own record has further notes. HSE06's is over 2.5."}, {"member": "Au_i", "note": "0 is never the stable charge. Its own record has further notes."}]}]}